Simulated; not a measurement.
{"formula": "Y2Ir12Si7", "space_group": "P-3", "property": "Mössbauer parameters", "of": {"nucleus": "193Ir"}, "method": {"name": "r²SCAN", "program": "dft", "known_error": "These runs use's own PAW data, which differ from the ground state's."}, "notes": ["Spin–orbit coupling is left out, which can move the gradients at and beside Ir. In our tests it moved some heavy elements' by next to nothing, and Bi's in Bi₂Se₃ by over half."], "values": {"sites": {"Ir1": {"isomer_shift_mm_per_s": -0.15, "quadrupole_splitting_mm_per_s": -1.88, "Vzz_1e21_V_per_m2": -12.1, "asymmetry": 0.28, "Vzz_axis": "at right angles to c (towards a neighbouring Si)"}, "Ir2": {"isomer_shift_mm_per_s": -0.56, "quadrupole_splitting_mm_per_s": 1.26, "Vzz_1e21_V_per_m2": 7.61, "asymmetry": 0.68, "Vzz_axis": "at 87° to its shortest bond (to Si)"}}, "mean_isomer_shift_mm_per_s": -0.36}, "structure": {"cell": {"a": 9.683, "c": 3.872}, "sites": [["Y", "2d", "1/3", "2/3", 0.2486], ["Ir", "6g", 0.0624, 0.4432, 0.7487], ["Ir", "6g", 0.1168, 0.2618, 0.2454], ["Si", "1a", 0, 0, 0], ["Si", "6g", 0.1144, 0.7096, 0.7479]], "relaxed_in": "r²SCAN", "starting_structure": "a calculated one from the Alexandria database"}, "ground_state": {"method": "r²SCAN", "program": "dft", "energy_above_hull_meV_per_atom": 0, "magnetic_order": "none"}, "notes_on_the_results": {"notes": ["The parameters are for atoms at rest. Velocities are for the γ ray of 73 keV. The splitting has the sign of eQVzz, for the ground level's tabulated quadrupole moment Q of +751 mb (Stone, IAEA, INDC(NDS)-0833, 2021). A site's number counts its element's sites in the structure's order.", "By Löwdin's projections in the DFT code, Ir1's d orbitals hold 8.08 electrons, and dxy + dx²−y² − (dxz + dyz)/2 − dz² is +0.05, with z along the axis of Vzz; Ir2's d orbitals hold 8.08 electrons, and dxy + dx²−y² − (dxz + dyz)/2 − dz² is −0.06, with z along the axis of Vzz. These counts move charge from anions to cations, so they compare only between sites with like neighbours, and to about 0.03 electron. A positive imbalance makes Vzz more positive, but uneven p orbitals, which aren't counted, often outweigh it.", "The isomer shift is against Ir metal, from the density at the nucleus by a straight line that is fitted to the measured shifts of 7 sites. So few sites make the known error itself unsure, and five of them are complex ions, which we calculated in salts of our own choice."]}, "run_times": {"this_property": ["r²SCAN single point with electric field gradients (21 atoms, 648 k-points): 46 s on 16 vCPUs (Intel Xeon).", "r²SCAN single point with electric field gradients on a coarser k-mesh as a check (21 atoms, 325 k-points): 58 s on 4 vCPUs (Intel Xeon).", "r²SCAN single point (21 atoms, 325 k-points): 18 s on 16 vCPUs (AMD EPYC).", "Together these used 21 vCPU-minutes."]}}